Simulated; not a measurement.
{"formula": "Mg3Mo2O8(OH)2", "space_group": "P2_1/c", "property": "relaxed structure and formation energy", "method": {"name": "r²SCAN", "program": "dft", "known_error": "On oxides and halides in our tests, it missed measured formation enthalpies by 0.07 eV per atom and volumes by 1% on average. Its competing phases and elements may have used any of our builds. Put on one zero, their energies agreed within 0.13 meV per atom in nine of ten, but about one magnetic run in fifty ended in another state."}, "notes": ["A learned potential took the relaxation's first steps, and DFT finished it. No distortion of lower symmetry was looked for, except any that an order of spins or orbitals brings, so the crystal may be unstable against one.", "The hull is built from a list of measured and predicted phases of these elements, in the same method. Most of those were relaxed by a learned potential and then loosely by DFT, which in a few left the potential's cell as it was.", "In our tests the cohesive energies of 22 transition metals missed by 0.4 eV per atom on average, and a compound carries its elements' errors in proportion.", "A label such as Mg1 counts that element's sites, in the structure's order.", "The formation energy is relative to hcp Mg, bcc Mo, O₂ molecules and H₂ molecules.", "Our list of phases has no other structure of this formula, so none was compared.", "In a wide-gap oxide of Ti, V, Nb, Ta, Mo or W, the gap in r²SCAN is typically 0 to 15% below the measured edge of absorption, by our tests."], "structure": {"cell": {"a": 5.337, "b": 14.672, "c": 6.766, "beta": 127.63}, "sites": [["Mg", "2a", 0, 0, 0], ["Mg", "4e", 0.4119, 0.0992, 0.5172], ["Mo", "4e", 0.3964, 0.6537, 0.3759], ["O", "4e", 0.0212, 0.6416, 0.0881], ["O", "4e", 0.1922, 0.5245, 0.8573], ["O", "4e", 0.3129, 0.1095, 0.1505], ["O", "4e", 0.3999, 0.5887, 0.601], ["O", "4e", 0.4571, 0.7312, 0.9572], ["H", "4e", 0.0691, 0.5553, 0.8978]], "relaxed_in": "r²SCAN", "before_relaxation": {"source": "a guess, made by putting other elements into another crystal's structure, and relaxing or resizing it with learned potentials", "space_group": "P2_1/c", "cell": {"a": 5.39, "b": 14.562, "c": 6.82, "beta": 127.84}, "sites": [["Mg", "2a", 0, 0, 0], ["Mg", "4e", 0.4104, 0.0987, 0.5176], ["Mo", "4e", 0.3977, 0.6527, 0.3771], ["O", "4e", 0.0231, 0.6408, 0.0909], ["O", "4e", 0.1944, 0.5251, 0.8556], ["O", "4e", 0.3134, 0.1096, 0.1495], ["O", "4e", 0.4041, 0.5876, 0.6028], ["O", "4e", 0.4584, 0.7314, 0.9592], ["H", "4e", 0.0734, 0.5559, 0.8966]]}}, "values": {"formation_energy_eV_per_atom": -2.323, "energy_above_hull_meV_per_atom": 0, "cohesive_energy_eV_per_atom": 5.23, "band_gap_eV": 4.52, "gap_is_direct": true, "least_direct_gap_eV": 4.52, "density_g_per_cm3": 3.38, "volume_Å3_per_atom": 12.34, "magnetic_order": "none", "dimensions_of_bonding": 3, "is_polar": false, "nearest_neighbours_Å": {"O–H": 0.96, "Mo–O": 1.74, "Mg–O": 2.0}, "neighbours": {"Mg1 and Mg2": "6 O at 2.00 to 2.22 Å [MgO₆ octahedron, uneven bonds, angles 79 to 106°]", "Mo": "4 O (1 at 1.74, 1 at 1.75 and 2 at 1.79 Å) [MoO₄ tetrahedron]", "O1 and O5": "1 Mo at 1.74 to 1.75 Å and 1 Mg at 2.03 to 2.06 Å", "O2": "1 H at 0.96 Å and 3 Mg (1 at 2.00, 1 at 2.05 and 1 at 2.07 Å)", "O3 and O4": "1 Mo at 1.79 Å and 2 Mg at 2.08 to 2.22 Å", "H": "1 O at 0.96 Å, facing 1 O at 1.93 Å (O–H···O 152°)"}, "shortest_distances_of_other_pairs_Å": {"Mg–Mg": 3.11, "Mg–Mo": 3.48}, "lowest_mixture_of_other_formulas": [{"formula": "MgMoO4", "space_group": "C2/m", "share_of_atoms": 0.706, "formation_energy_eV_per_atom": -2.492, "structure_is_from": "the Materials Project"}, {"formula": "Mg(OH)2", "space_group": "P-3m1", "share_of_atoms": 0.294, "formation_energy_eV_per_atom": -1.871, "structure_is_from": "the Materials Project"}], "energy_above_that_mixture_meV_per_atom": -14}, "notes_on_the_results": {"notes": ["Through its 6 O, Mg1 shares edges with 4 Mg, and corners with 4 Mo. Through its 6 O, Mg2 shares edges with 3 Mg, and corners with 4 Mo. Through its 4 O, Mo shares corners with 6 Mg.", "The relaxed crystal is itself among the listed phases, one built by analogy with a form of Cu₃Mo₂O₁₀H₂.", "No moments survive from a start with parallel spins.", "The band gap is direct, at the zone-boundary point k = (0.5, 0, 0). The valence bands are as high at a point near k = (0.57, 0, −0.17), to within 0.01 eV. Here k is in the reciprocal axes of the conventional cell."]}, "run_times": {"relaxation_and_ground_state": ["The learned potential PET-MAD, first guess at the structure, which DFT may not use (34 atoms): 10 s on 4 vCPUs (Intel Xeon).", "r²SCAN single point, 2 runs (34 atoms): 8 s (96 k-points) and 10 s (24 k-points, spin-polarised) on 16 vCPUs.", "r²SCAN relaxation (34 atoms, 24 k-points, 5 steps): 19 s on 16 vCPUs (Intel Xeon).", "r²SCAN single point with band energies, 3 runs (34 atoms, 24 k-points): from 8 s (bands at 10 k-points) to 24 s (bands at 65 k-points) on 16 vCPUs (Intel Xeon), summing to 52 s.", "Together these used 24 vCPU-minutes."]}}